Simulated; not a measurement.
{"formula": "Rb3CdPb4", "space_group": "Pmmn", "property": "orbital make-up of the electronic states", "method": {"name": "r²SCAN, with Löwdin's projections of the states", "program": "our DFT code", "known_error": "In our tests on 61 crystals, our DFT code and VASP agreed within 0.05 eV on a centre and 1 point on a share nine times in ten, but another choice of orbitals often changes a share by 10 to 60% of itself, and typically moves a centre by 0.1 eV, or by 0.3 for an early metal's d and 0.7 for a metal's p."}, "notes": ["Our DFT code projects the states on free atoms' orbitals, made orthogonal by Löwdin's method, and our own script averages over energy, so counts and shares are approximate.", "A shell's centre is the mean energy of the middle 80% of its filled states, over all its element's atoms, and its marks are the means around their 10% and 90% points. Its count includes its share of the bonds, so a formally empty shell has one too.", "In our tests against measurement (in arXiv:1505.05245 and arXiv:2007.11150), r²SCAN put the d states of Zn and Cd 1.6 to 3.2 eV too high.", "Energies are from the Fermi level, and states are counted down to −17 eV. A shell may have gaps between its marks, so its centre is a mean and needn't be a level. Weight in a distant band can pull a mark far out, and the centre too.", "Densities of states are of both spins, and are converged to about 5%, except beside narrow peaks and in dips. Those at the Fermi level are averaged over about 0.1 eV, so beside a steep edge they take in its tail.", "The empty d shell of Rb isn't projected on, though those of Ca, Sr and Ba are. So the other atoms' figures take in part of that weight, and can read up to about a fifth higher than they would beside one of those three.", "The rest of the states lies in shells that aren't named, such as most elements' outer s, or in no orbital, as between the atoms. Most metals' empty p shells aren't projected on, so their neighbours' counts and shares take in part of that weight.", "These states are calculated without spin–orbit coupling, which would split Pb 6p and Rb 4p."], "values": {"filled_shells": {"Rb 4p": {"electrons_per_atom": 6.0, "centre_eV": -13.26, "lower_mark_eV": -13.4, "upper_mark_eV": -13.2}, "Cd 4d": {"electrons_per_atom": 10.0, "centre_eV": -9.55, "lower_mark_eV": -9.7, "upper_mark_eV": -9.2}, "Pb 6s": {"electrons_per_atom": 1.8, "centre_eV": -8.67, "lower_mark_eV": -10.9, "upper_mark_eV": -5.8}, "Pb 6p": {"electrons_per_atom": 2.9, "centre_eV": -2.15, "lower_mark_eV": -6.4, "upper_mark_eV": -1.0}}, "states_at_the_fermi_level_per_eV_per_atom": 0.32, "mean_states_per_eV_per_atom_in_ranges_from_the_fermi_level": {"−1.5 to 0 eV": 0.28, "−0.3 to 0 eV": 0.24, "0 to 0.3 eV": 0.46, "0 to 1.5 eV": 0.58}, "shares_at_the_fermi_level_percent": {"Pb 6p": 68, "Pb 6s": 5, "the rest": 27}, "states_at_the_fermi_level_per_eV_per_atom_of_its_element": {"Cd 4d": 0.004, "Pb 6s": 0.031, "Pb 6p": 0.43}}, "structure": {"origin_choice": 2, "cell": {"a": 7.267, "b": 13.812, "c": 6.823}, "sites": [["Rb", "2a", 0.25, 0.25, 0.0471], ["Rb", "4e", 0.25, 0.0048, 0.678], ["Cd", "2b", 0.25, 0.75, 0.8041], ["Pb", "4e", 0.25, 0.6331, 0.183], ["Pb", "4f", 0.0075, 0.25, 0.5406]], "relaxed_in": "r²SCAN", "starting_structure": "a calculated one from the Alexandria database"}, "ground_state": {"method": "r²SCAN", "program": "our DFT code", "energy_above_hull_meV_per_atom": 20, "magnetic_order": "none"}, "notes_on_the_results": {"notes": ["Within 1.5 eV of the Fermi level the density of states, per eV and atom and averaged over about 0.1 eV, is highest (0.91) at −1.40 eV. It stays above half of that from −2.43 to −1.23 eV, which reaches beyond those 1.5 eV. Within 1.5 eV of the Fermi level it is lowest (0.036) at −0.75 eV."]}, "run_times": {"this_property": ["Our DFT code, r²SCAN single point with density of states (16 atoms, 75 k-points, 450-point k-mesh for the density of states): 89 s on 16 vCPUs (Intel Xeon)."]}}